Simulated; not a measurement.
{"formula": "NiCu3", "space_group": "Pmmm", "property": "orbital make-up of the electronic states", "method": {"name": "r²SCAN, with Löwdin's projections of the states", "program": "our DFT code", "known_error": "In our tests on 61 crystals, our DFT code and VASP agreed within 0.05 eV on a centre and 1 point on a share nine times in ten, but another choice of orbitals often changes a share by 10 to 60% of itself, and typically moves a centre by 0.1 eV, or by 0.3 for an early metal's d and 0.7 for a metal's p."}, "notes": ["Our DFT code projects the states on free atoms' orbitals, made orthogonal by Löwdin's method, and our own script averages over energy, so counts and shares are approximate.", "A shell's centre is the mean energy of the middle 80% of its filled states, over all its element's atoms, and its marks are the means around their 10% and 90% points. Its count includes its share of the bonds, so a formally empty shell has one too.", "Energies are from the Fermi level, and states are counted down to −12 eV. A shell may have gaps between its marks, so its centre is a mean and needn't be a level. Weight in a distant band can pull a mark far out, and the centre too.", "Densities of states are of both spins, and are converged to about 5%, except beside narrow peaks and in dips. Those at the Fermi level are averaged over about 0.1 eV, so beside a steep edge they take in its tail.", "The rest of the states lies in shells that aren't named, such as most elements' outer s, or in no orbital, as between the atoms. Most metals' empty p shells aren't projected on, so their neighbours' counts and shares take in part of that weight."], "structure": {"cell": {"a": 2.513, "b": 3.518, "c": 5.034}, "sites": [["Ni", "1a", 0, 0, 0], ["Cu", "1c", 0, 0, 0.5], ["Cu", "2t", 0.5, 0.5, 0.2463]], "relaxed_in": "r²SCAN", "starting_structure": "a calculated one from the Alexandria database"}, "values": {"filled_shells": {"Ni 3d": {"electrons_per_atom": 9.0, "centre_eV": -1.37, "lower_mark_eV": -3.6, "upper_mark_eV": -0.4}, "Cu 3d": {"electrons_per_atom": 9.8, "centre_eV": -2.96, "lower_mark_eV": -4.5, "upper_mark_eV": -1.5}}, "states_at_the_fermi_level_per_eV_per_atom": 0.48, "mean_states_per_eV_per_atom_in_ranges_from_the_fermi_level": {"−1.5 to 0 eV": 1.49, "−0.3 to 0 eV": 0.66, "0 to 0.3 eV": 0.37, "0 to 1.5 eV": 0.31}, "shares_at_the_fermi_level_percent": {"Ni 3d": 45, "Cu 3d": 23, "the rest": 33}, "states_at_the_fermi_level_per_eV_per_atom_of_its_element": {"Ni 3d": 0.85, "Cu 3d": 0.14}}, "ground_state": {"method": "r²SCAN", "program": "our DFT code", "energy_above_hull_meV_per_atom": 29, "magnetic_order": "none"}, "notes_on_the_results": {"notes": ["Within 1.5 eV of the Fermi level the density of states, per eV and atom and averaged over about 0.1 eV, is highest (2.16) at −0.55 eV. Within 1.5 eV of the Fermi level it is lowest (0.27) at the upper end of that range."]}, "run_times": {"this_property": ["Our DFT code, r²SCAN single point with density of states (4 atoms, 980 k-points, 6,422-point k-mesh for the density of states): 32 s on 4 vCPUs (AMD EPYC)."]}}